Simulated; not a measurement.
{"fragment": "Mo(C6H6)2", "formula": "MoC12H12", "abbreviations": {"C6H6": "benzene, C6H6"}, "face": "Mo₅Si₃(110)", "about": "Part of a network of reactions for the thermal atomic layer deposition of Mo5Si3 on itself. The slab was cut from the crystal at rev-vdW-DF2's lattice (a = 9.661, c = 4.905 Å), and is 6.8 Å thick, with its lowest 39% of atoms held and Si outermost. In rev-vdW-DF2 it had the lowest surface energy of 18 endings of 3 low-index faces that aren't polar, each in its smallest cell, at chemical potentials midway between those of the film's equilibria with its two neighbouring solids. In rev-vdW-DF2's tests of this slab with Cl, CO and an adatom, a finer k-mesh than the energies' moved an energy of adsorption by up to 0.01 eV (0.7%), a wider cell (where the site was the same) by 0.010 eV (0.5%), and more held layers by 0.11 eV (5.8%), where the percentages are of those energies' mean size.", "method": "Plane-wave PAW DFT. rev-vdW-DF2 made the structures and vibrations, from starts that learned potentials proposed, and r²SCAN+rVV10, optB88-vdW and RPBE are single points on those structures. optB88-vdW is close kin to rev-vdW-DF2, so their agreement shows little, and RPBE has no dispersion, so it binds large fragments too weakly. A star marks what is adsorbed. Each fragment is alone in its cell on a clean face, where a film that grows is crowded and rough. Energies are electronic, with no zero-point energy unless they say so. The slab is Mo50Si40, with its lowest 35 atoms held, in a cell of 1.68 nm² by 25 Å, with a dipole correction. Its k-mesh is 2×2 shifted for structures and 3×3 shifted for energies, which are extrapolated from a Gaussian smearing of 0.2 eV. Each energy had a search for lower electronic states. rev-vdW-DF2's also tested for a magnet, and the other methods have spin only where it found one. Free molecules and solids were relaxed in rev-vdW-DF2 too, in cells and meshes of their own, and each method has one cutoff for them and the slab. Atoms count as bonded within 1.22 times the sum of their covalent radii plus 0.1 Å, and hollows of different stacking aren't told apart. Wavenumbers are with the slab held still, so by the reduced mass the stretch of a bond to one of its atoms is too low, by up to about half where that atom is much the lighter.", "search": "The learned potential PET-MAD relaxed 112 starts, which were made by bringing the free molecule down onto the face, so a form that lies behind a barrier isn't among them. It then tried 96 changes to the lowest. Another learned potential relaxed 144 more starts. DFT relaxed 4 of the proposed structures. Its metal stayed off the slab. ", "known_errors": ["Against 9 binding energies of H, O and small molecules on Ru, Rh and Ir, derived from measurements, the mean absolute error was 0.33 eV (29% of the mean size) in rev-vdW-DF2, 0.49 (43%) in r²SCAN+rVV10, 0.33 (29%) in optB88-vdW and 0.29 (25%) in RPBE. In rev-vdW-DF2, all of them were too strong. RPBE's error is mostly that of NH₃ and two alkanes, which it binds too weakly or not at all. In rev-vdW-DF2, 7 differences between them of over 0.2 eV (0.61 on average) were 25% off, and 100% had the right sign. So rev-vdW-DF2 missed our pass mark (0.2 eV and 25%, with differences under 50% off and 85% right in sign). Trends between faces are barely tested. No measured case had a halogen, a precursor or a large ligand, or was on Mo or a compound.", "In all 26 whole reactions that were checked against tabulated enthalpies (of metal halides, carbonyls and RuO₄), all four methods put the way from the gaseous precursor to the film too far uphill, by a mean 1.6 to 1.9 eV a molecule (47% to 57% of the mean size). Their spread doesn't show this error, and how it's shared among the steps is unknown.", "A random 75 early fragments were searched again, about three times as hard and from another seed. In rev-vdW-DF2 that found a state over 0.1 eV lower (3% of a mean formation energy) in 6 of them, by at most 0.8 eV. The larger ones among them had had about 50 to 65 starts on PET-MAD, where later ones have 112."], "adsorption_energy_eV": {"reaction": "Mo(C6H6)2(g) → Mo(C6H6)2*", "rev-vdW-DF2": -1.07, "r²SCAN+rVV10": -1.21, "optB88-vdW": -1.2, "RPBE": -0.16, "range": "1.05 eV, 115% of their mean size (0.14 eV without RPBE)", "signs": "agree"}, "formation_energy_eV": {"reaction": "Mo(solid) + 12 CH4(g) → Mo(C6H6)2* + 18 H2(g)", "rev-vdW-DF2": 13.13, "r²SCAN+rVV10": 14.78, "optB88-vdW": 12.93, "RPBE": 15.67, "range": "2.74 eV, 19% of their mean size (1.85 eV without RPBE)", "signs": "agree"}, "desorption": {"about": "Whole, by detailed balance with an ideal gas, assuming that every collision sticks with no barrier, on 15 sites a nm². It may react sooner. The adsorbate's atoms vibrate harmonically on a rigid slab, with imaginary modes and those under 50 cm⁻¹ raised to that, which understates the entropy of what is loosely bound.", "°C": [200, 300, 400], "rev-vdW-DF2_zero_point_change_on_adsorbing_eV": 0.04, "free_energy_of_adsorption_at_10_Pa_eV": {"rev-vdW-DF2": [0.2, 0.45, 0.69], "r²SCAN+rVV10": [0.06, 0.3, 0.54], "optB88-vdW": [0.07, 0.31, 0.55]}, "log10_rate_constant_per_s": {"rev-vdW-DF2": [5.8, 7.6, 8.8], "r²SCAN+rVV10": [4.3, 6.3, 7.7], "optB88-vdW": [4.4, 6.4, 7.8], "range": [1.5, 1.3, 1.1]}, "unbound_at_this_structure_or_too_weakly_bound_for_a_rate_in": ["RPBE"]}, "in_rev-vdW-DF2": {"bonded": "no bond to the slab", "bonds_to_the_slab_Å": "none, and the nearest contact is 2.96 Å", "own_bonds_Å": {"Mo1–C2": 2.29, "Mo1–C4": 2.28, "C2–C4": 1.42, "Mo1–C6": 2.27, "C4–C6": 1.42, "Mo1–C8": 2.27, "C6–C8": 1.42, "Mo1–C10": 2.28, "C8–C10": 1.42, "Mo1–C12": 2.29, "C2–C12": 1.42, "C10–C12": 1.42, "Mo1–C14": 2.28, "Mo1–C16": 2.29, "C14–C16": 1.42, "Mo1–C18": 2.29, "C16–C18": 1.42, "Mo1–C20": 2.28, "C18–C20": 1.42, "Mo1–C22": 2.27, "C20–C22": 1.42, "Mo1–C24": 2.27, "C14–C24": 1.42, "C22–C24": 1.42}, "bader_charge_e": 0.38, "bader_charges_e": {"Mo1": 1.12, "C2": -0.11, "C4": -0.11, "C6": -0.12, "C8": -0.12, "C10": -0.11, "C12": -0.12, "C14": -0.11, "C16": -0.12, "C18": -0.11, "C20": -0.11, "C22": -0.12, "C24": -0.12}, "work_function_eV": {"clean": 4.94, "with_it": 3.62}, "moment_of_the_cell_μB": 0.53, "largest_move_of_a_slab_atom_Å": 0.02, "wavenumbers_cm-1": "30 34 43 44 55 60 65 109 113 279 338 340 353 372 373 412 412 451 452 589 589 612 613 616 630 765 766 826 828 842 846 856 857 892 895 917 918 961 963 990 991 991 992 994 998 1110 1111 1120 1122 1126 1126 1306 1306 1362 1384 1411 1412 1414 1415 1447 1447 1489 1491 3056 3058 3059 3061 3081 3082 3086 3086 3092 3093 3097 3098", "poses_and_their_eV_above_it_on_the_structures_mesh": [["no bond to the slab", 0.0], ["no bond to the slab", 0.07], ["no bond to the slab", 0.17]], "structure_Å": "Mo1 0.00 0.00 4.09; C2 -1.99 -0.10 2.96; H3 -2.29 0.49 2.10; C4 -2.24 0.37 4.28; H5 -2.75 1.33 4.43; C6 -1.81 -0.40 5.40; H7 -1.99 -0.03 6.41; C8 -1.13 -1.63 5.20; H9 -0.78 -2.20 6.06; C10 -0.88 -2.10 3.88; H11 -0.33 -3.03 3.72; C12 -1.31 -1.33 2.77; H13 -1.09 -1.68 1.75; C14 2.25 -0.37 3.90; H15 2.75 -1.32 3.73; C16 1.84 0.42 2.78; H17 2.01 0.06 1.77; C18 1.15 1.64 2.99; H19 0.81 2.22 2.12; C20 0.88 2.10 4.30; H21 0.33 3.03 4.46; C22 1.29 1.32 5.42; H23 1.06 1.65 6.44; C24 1.97 0.08 5.22; H25 2.27 -0.52 6.07"}, "run_times": ["a search for a fragment's poses with the learned potential PET-MAD (115 atoms): 1,255 s on 16 vCPUs (AMD EPYC).", "relaxations with a learned potential, and not DFT (115 atoms): 49 s on one shared H100.", "rev-vdW-DF2 relaxation of a slab, 5 runs (90 to 115 atoms): 49 to 979 s each on 16 vCPUs (AMD EPYC, Intel Xeon).", "rev-vdW-DF2 single point on a slab, with a search for lower electronic states, 2 runs (90 atoms): 79 to 846 s each on 16 vCPUs (AMD EPYC, Intel Xeon).", "r²SCAN+rVV10 single point on a slab, with a search for lower electronic states (90 atoms): 182 s on 16 vCPUs (AMD EPYC).", "optB88-vdW single point on a slab, with a search for lower electronic states (90 atoms): 248 s on 16 vCPUs (Intel Xeon).", "RPBE single point on a slab, with a search for lower electronic states (90 atoms): 86 s on 16 vCPUs (AMD EPYC).", "rev-vdW-DF2 single point on a slab, with a search for lower electronic states (115 atoms): 393 s on 32 vCPUs (Intel Xeon).", "rev-vdW-DF2 force constants of an adsorbate by finite differences in the DFT code, 5 runs (115 atoms): 1,273 to 2,381 s each on 16 vCPUs (AMD EPYC, Intel Xeon).", "r²SCAN+rVV10 single point on a slab, with a search for lower electronic states (115 atoms): 816 s on 32 vCPUs (Intel Xeon).", "optB88-vdW single point on a slab, with a search for lower electronic states (115 atoms): 264 s on 32 vCPUs (AMD EPYC).", "RPBE single point on a slab, with a search for lower electronic states (115 atoms): 384 s on 32 vCPUs (Intel Xeon)."]}